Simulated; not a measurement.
{"formula": "TiN", "space_group": "Fm-3m", "property": "dilute substitutional solute", "of": {"solute": "Sb"}, "method": {"name": "r²SCAN supercell, relaxed in a fixed cell and corrected for its strain", "program": "dft", "known_error": "In pure non-magnetic metals, plain r²SCAN missed 22 measured heats of solution by 0.13 eV on average and up to 0.5, 32 changes of volume by 0.6 Å³ and up to 3.8, with transition metals' the worst, and 18 bindings with a vacancy by 0.07 eV and up to 0.2, and all three heats at saturation were 0.3 to 0.7 eV too high; no compound was checked."}, "notes": ["One atom of Sb took the place of one of Ti or N in a supercell of 72 atoms that repeats every 9.5 Å, and the atoms were relaxed in the fixed cell. Each of two unlike sites was calculated.", "No site between the atoms was calculated. Each relaxation kept its starting symmetry, so a lower form with less would have been missed. Zero-point motion and the entropy of vibrations are left out."], "values": {"replaces": "Ti", "heat_of_solution_from_its_element_eV": 5.47, "chemical_potential_of_the_replaced_atom_for_that_heat_from_its_element_eV": -2.86, "heat_of_solution_at_saturation_eV": 5.47, "change_of_volume_Å3_per_solute_atom": 8.0, "strongest_binding_with_a_neighbouring_vacancy_that_is_not_rare_at_that_chemical_potential_eV": 0.32, "that_vacancy_is_of": "Ti"}, "structure": {"cell": {"a": 4.232}, "sites": [["Ti", "4a", 0, 0, 0], ["N", "4b", 0.5, 0.5, 0.5]], "relaxed_in": "r²SCAN", "starting_structure": "a measured one from the Crystallography Open Database"}, "ground_state": {"method": "r²SCAN", "program": "dft", "energy_above_hull_meV_per_atom": 0, "magnetic_order": "none"}, "notes_on_the_results": {"notes": ["Its heat of solution on Ti is 5.47 eV, counted from rhombohedral Sb (space group R-3m). That is for the growth of the host that favours the solute most, with a chemical potential, counted from the element at 0 K, of −2.86 eV for Ti, in equilibrium with N₂ gas at 1000 K and 1 bar. It would be 8.10 eV on N, in the growth that favours each. So those differences aren't site preferences. In a growth in which the host is poorest in Ti, the Sb prefers the site of Ti to that of N by 4.52 eV. In a growth in which the host is poorest in N, the Sb prefers the site of Ti to that of N by 0.74 eV. None of the compounds of Sb that were calculated would form first in that growth, so the heat at saturation is the same. The higher that is, the less dissolves.", "Relaxing moves the nearest atoms: 6 N by under 0.01 Å on average. By the cell's stress and the host's bulk modulus, each atom of Sb would swell the crystal by 8.0 Å³, or 84% of a mean atom's volume. For the fixed cell's strain, 0.06 eV has been taken off its energy there. For so large a misfit, larger cells changed the heats by up to 0.2 eV in our tests. No moment was put on the solute.", "Its binding energy with a vacancy of Ti at 2.99 Å is 0.32 eV, so they attract. There the Sb, which is on Ti, moves 0.17 Å towards the empty site. With other neighbours it is 1.05 eV for N at 2.12 Å. Each is counted from the solute and the vacancy in cells of their own, with every cell corrected for its strain. A lone vacancy takes 0.17 eV on Ti and 2.02 eV on N, in the growth for which the heat of solution is given. A kind that takes over 0.3 eV more than the cheapest is rare, and its binding doesn't count."]}, "run_times": {"this_property": ["Choice of a supercell: 6 s on 16 vCPUs (Intel Xeon).", "r²SCAN single point, 3 runs (2 atoms, 7,776 k-points): 40 to 46 s each on 4 vCPUs (Intel Xeon), summing to 2.1 min.", "r²SCAN single point, 12 runs: from 22 s (72 atoms, 3×3×3 k-mesh, spin-polarised) to 5.1 min (71 atoms, 6×6×6 k-mesh) on 16 vCPUs, summing to 19 min.", "r²SCAN relaxation in a fixed cell, 12 runs (3×3×3 k-mesh): from 18 s (72 atoms, 4 steps) to 1.8 min (71 atoms, 7 steps) on 16 vCPUs (AMD EPYC), summing to 8.7 min.", "Together these used 7.6 vCPU-hours.", "Its runs, timed or not, include those on the perfect crystal, but not any shared ones behind its elements' energies and its competing phases."]}}